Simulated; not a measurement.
{"formula": "WRhIr", "space_group": "P2_1/m", "property": "Bader charges", "method": {"name": "r²SCAN, with Bader's analysis of the density", "program": "our DFT code", "known_error": "In our tests on over 100 crystals, our DFT code's and VASP's mean charges of an element differed by 0.01 e in the median, and by about 0.3 e at most, in perchlorates, where our DFT code's match a calculation with all the electrons."}, "notes": ["A Bader charge is not an oxidation state: in a salt it's usually smaller, and in an alloy it also counts how the atoms share the space.", "Our own script averages the atoms' charges, and gives any maximum of the density on a bond between two like atoms of a non-metal or metalloid to those atoms.", "Electrons between the atoms, as in an electride, count as an atom's unless the density has a maximum there.", "The values leave out spin–orbit coupling."], "values": {"mean_charges_e": {"W": 0.98, "Rh": -0.34, "Ir": -0.64}, "mean_basin_volumes_Å3": {"W": 13.2, "Rh": 14.1, "Ir": 16.1}}, "structure": {"cell": {"a": 4.772, "b": 4.353, "c": 4.794, "beta": 119.45}, "sites": [["W", "2e", 0.1718, 0.25, 0.1773], ["Rh", "2e", 0.4916, 0.25, 0.8353], ["Ir", "2e", 0.8308, 0.25, 0.4955]], "relaxed_in": "r²SCAN", "starting_structure": "a calculated one from the Alexandria database"}, "ground_state": {"method": "r²SCAN", "program": "our DFT code", "energy_above_hull_meV_per_atom": 41, "magnetic_order": "none"}, "run_times": {"this_property": ["Our DFT code, r²SCAN single point with Bader charges (6 atoms, 960 k-points): 21 s on 4 vCPUs (AMD EPYC)."]}}